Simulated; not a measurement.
{"formula": "Sr2Au5Al", "space_group": "I4mm", "property": "orbital make-up of the electronic states", "method": {"name": "r²SCAN, with Löwdin's projections of the states", "program": "our DFT code", "known_error": "In our tests on 61 crystals, our DFT code and VASP agreed within 0.05 eV on a centre and 1 point on a share nine times in ten, but another choice of orbitals often changes a share by 10 to 60% of itself, and typically moves a centre by 0.1 eV, or by 0.3 for an early metal's d and 0.7 for a metal's p."}, "notes": ["Our DFT code projects the states on free atoms' orbitals, made orthogonal by Löwdin's method, and our own script averages over energy, so counts and shares are approximate.", "A shell's centre is the mean energy of the middle 80% of its filled states, over all its element's atoms, and its marks are the means around their 10% and 90% points. Its count includes its share of the bonds, so a formally empty shell has one too.", "Energies are from the Fermi level, and states are counted down to −12 eV, or −17 for Al 3p. A shell may have gaps between its marks, so its centre is a mean and needn't be a level. Weight in a distant band can pull a mark far out, and the centre too.", "Densities of states are of both spins, and are converged to about 5%, except beside narrow peaks and in dips. Those at the Fermi level are averaged over about 0.1 eV, so beside a steep edge they take in its tail.", "The empty d shell of Sr is projected on for the shares, and not for the counts.", "The d shell of Sr is wide enough to take in part of the neighbours' states, so its weight at the Fermi level can be too high.", "These states are calculated without spin–orbit coupling, which would split Au 5d."], "caution": "Some of these results are doubtful; see the notes after them.", "values": {"filled_shells": {"Au 5d": {"electrons_per_atom": 9.8, "centre_eV": -4.75, "lower_mark_eV": -6.1, "upper_mark_eV": -3.6}, "Al 3p": {"electrons_per_atom": 2.6, "centre_eV": -3.39, "lower_mark_eV": -6.3, "upper_mark_eV": -0.8}}, "states_at_the_fermi_level_per_eV_per_atom": 0.43, "mean_states_per_eV_per_atom_in_ranges_from_the_fermi_level": {"−1.5 to 0 eV": 0.23, "−0.3 to 0 eV": 0.33, "0 to 0.3 eV": 0.41, "0 to 1.5 eV": 0.49}, "shares_at_the_fermi_level_percent": {"Sr 4d": 26, "Al 3p": 16, "Au 5d": 9, "the rest": 48}, "states_at_the_fermi_level_per_eV_per_atom_of_its_element": {"Sr 4d": 0.45, "Au 5d": 0.064, "Al 3p": 0.56}}, "structure": {"cell": {"a": 6.474, "c": 9.521}, "sites": [["Sr", "4b", 0, 0.5, 0], ["Au", "2a", 0, 0, 0.0594], ["Au", "8c", 0.2287, 0.2287, 0.2541], ["Al", "2a", 0, 0, 0.7996]], "relaxed_in": "r²SCAN", "starting_structure": "a calculated one from the Alexandria database"}, "ground_state": {"method": "r²SCAN", "program": "our DFT code", "energy_above_hull_meV_per_atom": 83, "magnetic_order": "none"}, "notes_on_the_results": {"notes": ["Within 1.5 eV of the Fermi level the density of states, per eV and atom and averaged over about 0.1 eV, is highest (0.69) at +1.40 eV. Within 1.5 eV of the Fermi level it is lowest (0.085) at −1.05 eV.", "The rest of the states lies in shells that aren't named, such as most elements' outer s, or in no orbital, as between the atoms. At the Fermi level it is so large that the named shells are a poor description. Most metals' empty p shells aren't projected on, so their neighbours' counts and shares take in part of that weight."]}, "run_times": {"this_property": ["Our DFT code, r²SCAN single point with density of states, 2 runs (8 atoms, 8×8×8 k-mesh, 14×14×14 k-mesh for the density of states): 36 to 37 s each on 16 vCPUs (AMD EPYC).", "Of these, the runs added for the analysis of the shells (methods run: r²SCAN) used 9.6 vCPU-minutes.", "Of these, the runs added for the analysis of the Fermi level (methods run: r²SCAN) used 9.9 vCPU-minutes.", "A calculation may also rest on runs that weren't added for it."]}}